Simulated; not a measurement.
{"formula": "La5As4Te", "space_group": "Immm", "property": "relaxed structure and formation energy", "method": {"name": "r²SCAN+rVV10", "program": "dft", "known_error": "On compounds with a large volume per atom in our tests, it missed measured formation enthalpies by 0.06 eV per atom and volumes by 1.7% on average. Its competing phases and elements may have used one too. Put on one zero, their energies agreed within 0.13 meV per atom in nine of ten, but about one magnetic run in fifty ended in another state."}, "notes": ["A learned potential took the relaxation's first steps, and DFT finished it. No distortion of lower symmetry was looked for, except any that an order of spins or orbitals brings, so the crystal may be unstable against one.", "The values with spin–orbit coupling rest on a further run, with no atom moved. All the others leave it out.", "The hull is built from a list of measured and predicted phases of these elements, in the same method. Most of those were relaxed by a learned potential and then loosely by DFT, which in a few left the potential's cell as it was.", "The states at the Fermi level are averaged over about 0.1 eV.", "A label such as La1 counts that element's sites, in the structure's order.", "The formation energy is relative to double hcp La, grey As and trigonal Te."], "structure": {"cell": {"a": 4.389, "b": 6.242, "c": 22.085}, "sites": [["La", "2a", 0, 0, 0], ["La", "4i", 0, 0, 0.1989], ["La", "4i", 0, 0, 0.3904], ["As", "4j", 0.5, 0, 0.0992], ["As", "4j", 0.5, 0, 0.2978], ["Te", "2d", 0.5, 0, 0.5]], "relaxed_in": "r²SCAN+rVV10", "before_relaxation": {"source": "a calculated one from the Alexandria database", "space_group": "Immm", "cell": {"a": 4.4, "b": 6.256, "c": 22.147}, "sites": [["La", "2a", 0, 0, 0], ["La", "4i", 0, 0, 0.1991], ["La", "4i", 0, 0, 0.3906], ["As", "4j", 0.5, 0, 0.0993], ["As", "4j", 0.5, 0, 0.2977], ["Te", "2d", 0.5, 0, 0.5]]}}, "values": {"formation_energy_eV_per_atom": -1.865, "energy_above_hull_meV_per_atom": 10, "cohesive_energy_eV_per_atom": 5.45, "band_gap_eV": 0.0, "states_at_fermi_level_per_eV_per_atom": 0.23, "unenhanced_sommerfeld_coefficient_mJ_per_K2_per_mol_of_atoms": 0.55, "density_g_per_cm3": 6.16, "volume_Å3_per_atom": 30.25, "magnetic_order": "none", "formation_energy_with_spin_orbit_eV_per_atom": -1.866, "band_gap_with_spin_orbit_eV": 0.0, "states_at_fermi_level_with_spin_orbit_per_eV_per_atom": 0.23, "dimensions_of_bonding": 3, "is_polar": false, "nearest_neighbours_Å": {"La–As": 3.0, "La–Te": 3.12}, "neighbours": {"La1": "4 As at 3.10 Å and 2 Te at 3.12 Å [LaAs₄Te₂ octahedron]", "La2": "6 As (2 at 3.09, 2 at 3.11 and 2 at 3.12 Å) [LaAs₆ octahedron]", "La3": "4 As (2 at 3.00 and 2 at 3.13 Å) and 2 Te at 3.27 Å [LaAs₄Te₂ octahedron, angles 84 to 94°]", "As1": "6 La (2 at 3.10, 2 at 3.11 and 2 at 3.13 Å)", "As2": "6 La (2 at 3.00, 2 at 3.09 and 2 at 3.12 Å)", "Te": "6 La (2 at 3.12 and 4 at 3.27 Å)"}, "lowest_mixture_of_other_formulas": [{"formula": "La6As5Te", "space_group": "C2/m", "share_of_atoms": 0.8, "formation_energy_eV_per_atom": -1.87, "structure_is_from": "Alexandria"}, {"formula": "La3As2Te", "space_group": "P-3m1", "share_of_atoms": 0.2, "formation_energy_eV_per_atom": -1.896, "structure_is_from": "OQMD"}], "energy_above_that_mixture_meV_per_atom": 10}, "notes_on_the_results": {"notes": ["Through their 4 As and 2 Te, La1 and La3 each share edges with 12 La, and corners with 6 La (La–As/Te–La 172 to 180°). Through its 6 As, La2 shares edges with 12 La, and corners with 6 La (La–As–La 177 to 180°).", "Another structure of this formula, one built by analogy with a form of Th₅As₄Te, in space group C2/m, lies 10 meV per atom below the crystal. That structure has a formation energy of −1.876 eV per atom and 30.2 Å³ per atom, and is listed with 10 atoms in its primitive cell. On its own mesh of k-points, that structure's gap is zero in r²SCAN+rVV10.", "The relaxed crystal is itself among the listed phases, one from Alexandria.", "No lower state came from starting with parallel spins."]}, "run_times": {"relaxation_and_ground_state": ["The learned potential PET-MAD, first guess at the structure, which DFT may not use (10 atoms): 11 s on 4 vCPUs (AMD EPYC).", "r²SCAN+rVV10 single point, 3 runs (10 atoms): from 7 s (120 k-points, light settings) to 23 s (120 k-points, spin-polarised, light settings) on 4 vCPUs (AMD EPYC), summing to 42 s.", "r²SCAN+rVV10 single point, 2 runs (10 atoms): 10 s (120 k-points, spin-polarised, light settings) and 17 s (336 k-points) on 16 vCPUs (AMD EPYC).", "r²SCAN+rVV10 relaxation (10 atoms, 120 k-points, 4 steps): 28 s on 4 vCPUs (Intel Xeon 6975P-C).", "r²SCAN+rVV10 single point with band energies (10 atoms, 200 k-points, bands at 156 k-points): 75 s on 4 vCPUs (Intel Xeon Platinum 8259CL).", "r²SCAN+rVV10 single point with density of states (10 atoms, 64 k-points, 512-point k-mesh for the density of states): 24 s on 4 vCPUs (Intel Xeon 6975P-C).", "r²SCAN+rVV10+SOC single point with density of states (10 atoms, 64 k-points, 512-point k-mesh for the density of states): 4 s on one H100 GPU.", "Together these used 19 vCPU-minutes and 4 s of an H100."]}}